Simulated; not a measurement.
{"formula": "YCo6Sn6", "space_group": "P6/mmm", "property": "plasma frequency and Fermi velocity", "method": {"name": "r²SCAN", "program": "The DFT code and BoltzTraP2 26.3.1", "known_error": "In our tests on 28 metals, its plasma frequencies missed the measured ones by 13% in the median and were mostly too high, most of all in the magnets Fe and FeSn, at 1.7 and 2.6 times the measured."}, "notes": ["BoltzTraP2 interpolated the bands from 488 irreducible k-points. The sums over the Fermi surface are at 300 K, without spin–orbit coupling. The plasma frequency is Drude's, unscreened. All electrons are taken to have one mean free path λ, which isn't calculated. Correlations that make electrons heavier are left out.", "These are the figures of the magnetic order that is given, and can change much with that order.", "The remaining notes are on the crystal's structure and ground state.", "r²SCAN puts the magnetic metals Cr, Fe and Co too low in energy beside many of their compounds, so one that has been made can seem unstable, most of all where that element is among its competing phases. r²SCAN puts grey tin, the reference for Sn, about 0.1 eV per atom too far below white tin, the metal (against the real difference in Mehl et al., arXiv:2010.07168). So a metal's formation energy can be about 0.1 eV too high for each Sn atom, as our fit to measured intermetallics also finds, with a wide scatter. That changes its energy above the hull only where elemental Sn is a competing phase.", "r²SCAN can give a metal moments that are too large, or that the real one lacks, and can choose the wrong order."], "structure": {"cell": {"a": 5.396, "c": 8.644}, "sites": [["Y", "1a", 0, 0, 0], ["Co", "6i", 0.5, 0, 0.2474], ["Sn", "2c", "1/3", "2/3", 0], ["Sn", "2d", "1/3", "2/3", 0.5], ["Sn", "2e", 0, 0, 0.337]], "relaxed_in": "r²SCAN", "starting_structure": "a guess, made by putting other elements into another crystal's structure, and relaxing or resizing it with learned potentials"}, "values": {"plasma_frequency_eV": 2.34, "rms_fermi_velocity_1e5_m_per_s": 2.38, "resistivity_times_mean_free_path_1e-16_ohm_m2": 23.4, "lowest_plasma_frequency_eV": 2.32, "highest_plasma_frequency_eV": 2.39, "resistivity_times_mean_free_path_along_best_axis_1e-16_ohm_m2": 22.4, "resistivity_times_mean_free_path_along_worst_axis_1e-16_ohm_m2": 25.6}, "ground_state": {"method": "r²SCAN", "program": "dft", "energy_above_hull_meV_per_atom": 113, "magnetic_order": "antiferromagnetic"}, "notes_on_the_results": {"notes": ["The plasma frequency is 2.32 eV in the ab plane and 2.39 along c, with a root mean square of 2.34. On their own k-mesh, these sums have 0.62 states per eV and atom at the Fermi level.", "The resistivity times λ is 22.4 × 10⁻¹⁶ Ω m² in the ab plane and 25.6 along c, with a harmonic mean of 23.4."]}, "run_times": {"this_property": ["r²SCAN single point with band energies, 7 runs (13 atoms, 486 k-points, spin-polarised): from 36 s (bands at 48 k-points) to 6.0 min (bands at 320 k-points) on 16 vCPUs, summing to 15 min.", "BoltzTraP2, band interpolation and Boltzmann transport, 4 runs (13 atoms, 14 bands): from 5 s (48 irreducible k-points) to 9 s (198 irreducible k-points) on 4 vCPUs (Intel Xeon), summing to 27 s.", "Together these used 4.0 vCPU-hours."]}}